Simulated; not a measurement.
{"formula": "BaSrBiSbO6", "space_group": "R3", "property": "dielectric response", "method": {"name": "r²SCAN perturbation theory, at 0 K", "program": "dft", "known_error": "In our tests of r²SCAN on salts of Pb or Bi, without spin–orbit coupling, the static permittivity was typically 17% from the measured one and up to 68% (12 crystals), and no electronic permittivity under 10 was compared with a measurement."}, "notes": ["r²SCAN can greatly overstate the polar distortion of a salt of Pb or Bi, and the frequencies and the static permittivity may then be well off.", "The indices and the reflectance, at normal incidence, hold well below the gap and above the vibrations, and the polarisability is by Clausius and Mossotti's relation. A single permittivity is a mean over directions, and the single index and the reflectance follow from the mean electronic permittivity. The principal indices are listed lowest first, and the birefringence is their spread.", "Tensors have x along a and y in the plane of a and b, and a Born tensor is that of the atom at its site's listed position, with a row for each direction of the field. An element's sites are numbered in the structure's order.", "The listed frequencies are harmonic, at Γ and transverse, with each degenerate set given once. Stability away from Γ wasn't calculated.", "The static permittivity is for a cell that keeps its shape, so it leaves out any part from a piezoelectric strain.", "The remaining notes are on the crystal's structure and ground state.", "With spin–orbit coupling a gap in r²SCAN is usually too narrow, so it needn't be nearer the real one than the gap without."], "caution": "Some of these results are doubtful; see the notes after them.", "structure": {"cell": {"a": 6.05, "c": 14.47}, "sites": [["Ba", "3a", 0, 0, 0], ["Sr", "3a", 0, 0, 0.4884], ["Bi", "3a", 0, 0, 0.7485], ["Sb", "3a", 0, 0, 0.2491], ["O", "9b", 0.0333, 0.5758, 0.9984], ["O", "9b", 0.1036, 0.3654, 0.8382]], "relaxed_in": "r²SCAN", "starting_structure": "a calculated one from the Materials Project"}, "values": {"static_permittivity": 30.1, "electronic_permittivity": 4.76, "ionic_permittivity": 25.4, "refractive_index": 2.18, "principal_refractive_indices": [2.137, 2.203, 2.203], "birefringence": 0.067, "reflectance_below_the_gap": 0.138, "electronic_polarisability_Å3_per_formula_unit": 20.3, "static_permittivity_tensor": [[29.0, 0, 0], [0, 29.0, 0], [0, 0, 32.3]], "electronic_permittivity_tensor": [[4.85, 0, 0], [0, 4.85, 0], [0, 0, 4.57]], "born_charges_e": [{"site": "Ba", "mean": 2.71, "tensor": [[2.8, 0.02, 0], [-0.02, 2.8, 0], [0, 0, 2.54]]}, {"site": "Sr", "mean": 2.52, "tensor": [[2.59, 0, 0], [0, 2.59, 0], [0, 0, 2.38]]}, {"site": "Bi", "mean": 4.8, "tensor": [[5.08, 0.31, 0], [-0.31, 5.08, 0], [0, 0, 4.26]]}, {"site": "Sb", "mean": 5.69, "tensor": [[5.57, -0.77, 0], [0.77, 5.57, 0], [0, 0, 5.91]]}, {"site": "O1", "mean": -2.66, "tensor": [[-3.18, -0.52, 1.08], [-0.62, -2.32, 0.53], [0.98, 0.59, -2.48]]}, {"site": "O2", "mean": -2.58, "tensor": [[-1.85, 0.01, -0.07], [-0.18, -3.34, -0.99], [-0.04, -1.05, -2.55]]}], "infrared_active_frequencies_cm-1": [56, 91, 104, 122, 140, 145, 150, 221, 223, 281, 302, 322, 339, 373, 510, 510, 528, 680], "permittivity_that_each_adds": [2.78, 3.08, 1.16, 0.12, 3.39, 5.74, 3.76, 0.0, 0.13, 0.12, 0.88, 2.44, 0.0, 0.01, 0.62, 0.9, 0.25, 0.0], "other_optical_frequencies_cm-1": [], "highest_polar_longitudinal_frequency_cm-1": 681}, "ground_state": {"method": "r²SCAN", "program": "dft", "energy_above_hull_meV_per_atom": 21, "magnetic_order": "none"}, "notes_on_the_results": {"notes": ["The k-mesh may be coarse for the vibrations. It wasn't refined further, since a small error in their forces would change the static permittivity by under 4%.", "Of the 25.4 that the ions add to the mean permittivity, 5.74 comes from the vibration at 145 cm⁻¹ (kinetic energy 32% O, 21% Bi, 19% Sr, 15% Ba and 12% Sb), 3.76 from that at 150 cm⁻¹ (42% Sr and 39% O) and 3.39 from that at 140 cm⁻¹ (53% Bi and 36% O). The lowest vibration that adds 0.1 or more is at 56 cm⁻¹ (78% O and 16% Sr), and adds 2.78. The polar vibrations' mean frequency, weighted by what each adds and taken over inverse squares, is 112 cm⁻¹.", "The lowest optical vibration's kinetic energy is 78% O and 16% Sr, and the highest one's 100% O.", "The remaining notes are on the crystal's structure and ground state.", "Without spin–orbit coupling, a wide gap in r²SCAN of an oxide of Bi is typically within about 10% of the measured edge of absorption."]}, "run_times": {"this_property": ["r²SCAN DFPT Γ-point phonons, permittivity and Born charges with their ground state (10 atoms, 4×4×4 k-mesh, further k-points of its own for the field's response): 22 s on 16 vCPUs (AMD EPYC)."]}}